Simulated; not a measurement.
{"formula": "Mg2VPd8", "space_group": "C2/m", "property": "plasma frequency and Fermi velocity", "method": {"name": "r²SCAN", "program": "The DFT code and BoltzTraP2 26.3.1", "known_error": "In our tests on 28 metals, its plasma frequencies missed the measured ones by 13% in the median and were mostly too high, most of all in the magnets Fe and FeSn, at 1.7 and 2.6 times the measured."}, "notes": ["BoltzTraP2 interpolated the bands from 16096 irreducible k-points. The sums over the Fermi surface are at 300 K, without spin–orbit coupling, averaged over magnetic domains. The plasma frequency is Drude's, unscreened. All electrons are taken to have one mean free path λ, which isn't calculated. Correlations that make electrons heavier are left out.", "These are the figures of the magnetic order that is given, and can change much with that order.", "The remaining notes are on the crystal's structure and ground state.", "r²SCAN can give a metal moments that are too large, or that the real one lacks, and can choose the wrong order."], "values": {"plasma_frequency_eV": 2.54, "rms_fermi_velocity_1e5_m_per_s": 2.6, "resistivity_times_mean_free_path_1e-16_ohm_m2": 23.0, "lowest_plasma_frequency_eV": 2.3, "highest_plasma_frequency_eV": 2.81, "resistivity_times_mean_free_path_along_best_axis_1e-16_ohm_m2": 19.0, "resistivity_times_mean_free_path_along_worst_axis_1e-16_ohm_m2": 25.9}, "structure": {"cell": {"a": 13.982, "b": 3.996, "c": 6.185, "beta": 106.28}, "sites": [["Mg", "4i", 0.2779, 0, 0.3481], ["V", "2a", 0, 0, 0], ["Pd", "4i", 0.0938, 0, 0.4496], ["Pd", "4i", 0.1777, 0, 0.9132], ["Pd", "4i", 0.3622, 0, 0.8196], ["Pd", "4i", 0.4588, 0, 0.2725]], "relaxed_in": "r²SCAN", "starting_structure": "a calculated one from the Alexandria database"}, "ground_state": {"method": "r²SCAN", "program": "dft", "energy_above_hull_meV_per_atom": 48, "magnetic_order": "antiferromagnetic"}, "notes_on_the_results": {"notes": ["The plasma frequency is 2.81 eV at 18° from c, 2.48 along b and 2.30 at 18° from the normal to the bc plane, with a root mean square of 2.54. On their own k-mesh, these sums have 0.55 states per eV and atom at the Fermi level.", "The resistivity times λ is 19.0 × 10⁻¹⁶ Ω m² at 22° from c, 25.5 along b and 25.9 at 13° from [101], with a harmonic mean of 23.0."]}, "run_times": {"this_property": ["r²SCAN single point with band energies, 127 runs (22 atoms, 320 k-points, spin-polarised): from 1.9 min (bands at 160 k-points) to 8.6 min (bands at 244 k-points) on 16 vCPUs, summing to 6.7 h.", "BoltzTraP2, band interpolation and Boltzmann transport, 4 runs (22 atoms, 24 bands): from 4 s (128 irreducible k-points) to 44 s (2,722 irreducible k-points) on 4 vCPUs (AMD EPYC), summing to 62 s.", "BoltzTraP2, band interpolation and Boltzmann transport, 2 runs (22 atoms, 24 bands): 2.5 min (7,730 irreducible k-points) and 11 min (16,096 irreducible k-points) on 32 vCPUs.", "Together these used 115 vCPU-hours."]}}